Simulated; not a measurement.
{"formula": "SiC", "space_group": "F-43m", "property": "point defect", "of": {"defect": "Mn on Si's site"}, "method": {"name": "HSE06 supercell at one k-point, with the atoms relaxed from where r²SCAN left them after a search in PBEsol, and corrected for its size, with r²SCAN's changes of energy in a larger supercell of 144 atoms", "program": "VASP 6.6.1, with our DFT code for the band gap and the permittivities, and pydefect 0.10.1 for the correction", "known_error": "Twelve levels of V to Ni in five semiconductors, none an oxide or halide, lay 0.2 eV too near the valence band on average and up to 0.75; those tests had no larger supercell and no relaxation in the hybrid. This method failed a later check on 3d metals on a host atom's site, though it would have passed without the cases in Ge. It missed 10 of 29 measured levels, and we allowed at most a fifth. With each missed one put at a band edge, it was off by 22% of the gap on average, and a guess of mid-gap by 22%. That leaves out 16 more, which it hadn't settled or hadn't been run for. Of the 14 in hosts other than Ge it missed 1, and was off by 9%, against that guess's 22%."}, "notes": ["VASP then relaxed the perfect cell and eight of the defect's structures in HSE06, on the same lattice. The perfect cell's atoms hardly moved. The valence-band top is the perfect cell's highest level, moved by r²SCAN's step from its k-point to the true top, and the gap of 2.2 eV is HSE06's by our DFT code.", "Only the nearest neighbours are listed, so longer bonds may be left out.", "The remaining notes are on the crystal's structure and ground state.", "The gap in r²SCAN is typically 20 to 30% too narrow, by our tests."], "caution": "Some of these results are doubtful; see the notes after them.", "values": {"host_band_gap_eV": 2.23, "stable_charges": [1, 0, -1, -2], "transition_levels": [{"charges": "+1/0", "above_valence_band_eV": 1.16, "below_conduction_band_eV": 1.07}, {"charges": "0/-1", "above_valence_band_eV": 1.64, "below_conduction_band_eV": 0.59}, {"charges": "-1/-2", "above_valence_band_eV": 2.15, "below_conduction_band_eV": 0.08}], "capture_of_a_carrier": {"charge_before": 0, "captures": "hole", "zero_phonon_line_eV": 1.16, "relaxation_energy_eV": 0.33, "mean_phonon_energy_meV": 80, "huang_rhys_factor": 4.1, "classical_barrier_to_nonradiative_capture_eV": 0.53, "emission_peak_if_radiative_eV": 0.83, "emission_width_at_300_K_eV": 0.4}}, "structure": {"cell": {"a": 4.356}, "sites": [["Si", "4a", 0, 0, 0], ["C", "4c", 0.25, 0.25, 0.25]], "relaxed_in": "r²SCAN", "starting_structure": "a measured one from the Crystallography Open Database"}, "ground_state": {"method": "r²SCAN", "program": "our DFT code", "energy_above_hull_meV_per_atom": 0, "magnetic_order": "none"}, "notes_on_the_results": {"notes": ["Charges from +3 to −3 were calculated, in a supercell of 72 atoms whose images lie 9.7 Å apart. There, at one mean-value k-point, away from Γ, VASP relaxed 35 defect structures with PBEsol, and then, with r²SCAN, the best at each charge that the defect held. A relaxation stops, often at its first step in the second functional, once it is predicted to gain under 4 meV more in the first or 8 meV in the second, and that gain is counted. One that runs out of steps may have up to 50 meV left. The size correction (after Kumagai and Oba) uses a static permittivity of 9.8.", "With r²SCAN, VASP also relaxed the states that are stable or nearly so in a larger supercell, of 144 atoms whose images lie 12.7 Å apart, and corrected them likewise. That changed their energies by −0.06 eV at +1, −0.01 eV at 0, 0.00 eV at −1 and −0.04 eV at −2. HSE06 wasn't run in that cell, and its energies at those charges are given the same changes.", "As the Fermi level rises through the gap, the defect's charge goes from +1 to 0, then −1, then −2. (+1/0) lies 1.16 eV above the valence-band top and 1.07 eV below the conduction-band bottom. (0/−1) lies 1.64 eV above the valence-band top and 0.59 eV below the conduction-band bottom. (−1/−2) lies 2.15 eV above the valence-band top and 0.08 eV below the conduction-band bottom.", "Counting from the valence-band top, the study from r²SCAN's energies, in the same gap, has (+1/0) at 1.55 eV; (0/−1) at 2.01 eV.", "At a charge of +1, with two unpaired electrons and 79% of the atoms' spin on one Mn, it has 4 C at 1.91 Å, where Si had 4 C at 1.89 Å. At a charge of 0, with three unpaired electrons and 85% of the atoms' spin on one Mn, it has 4 C at 1.97 Å, where Si had 4 C at 1.89 Å. At a charge of −1, with four unpaired electrons and 92% of the atoms' spin on one Mn, it has 4 C at 2.02 Å, where Si had 4 C at 1.89 Å. At a charge of −2, with five unpaired electrons and 95% of the atoms' spin on one Mn, it has 4 C at 2.07 Å, where Si had 4 C at 1.89 Å.", "The defect's own relaxation in HSE06 gained 0.04 eV at +3, 0.01 eV at +1, 0.01 eV at 0, 0.01 eV at −1, 0.01 eV at −2 and 0.19 eV at −3.", "At a charge of 0 the defect can capture a hole from the valence-band top, which frees 1.16 eV. The atoms then move, by 0.7 amu^½ Å in mass-weighted distance, and give 0.33 eV to phonons, so the emission peaks at 0.83 eV. Of that relaxation, 0.11 eV is the correction for the cell's size, mostly for the ions' polarisation beyond it. The motion and its forces are only those within the cell. By the forces that set off that motion, the phonons' mean energy is 80 meV, and so the Huang–Rhys factor is 4.1. That makes the band 0.38 eV wide at half its height in the cold, and 0.40 eV at 300 K. The two states' parabolas cross 0.53 eV up, which is the classical barrier to capture without light. Any error in HSE06's gap passes into these energies. Stiff modes rule the phonons' mean energy, so the Huang–Rhys factor is a lower bound. This isn't the light of a transition within Mn's own d or f shells, which wasn't calculated. In our one test, HSE06 put the emission of C in GaN 0.6 eV too low.", "Where Mn has a partly filled d or f shell, its levels are less sure, since its starting structures and spins come from semilocal functionals, and a hybrid too can misplace such a shell. That near the conduction-band bottom, and at so high a charge, (−1/−2) may not lie in the gap at all, given the error of the correction for the cell's size.", "The functionals r²SCAN and HSE06 agree that this defect can turn positive (a donor level) or negative (an acceptor level), but not on its charges: in r²SCAN it is stable at a charge of +1, 0 and −1; in HSE06 at +1, 0, −1 and −2. A level counts here however deep it is, and needn't dope the crystal. The defect has no settled list of charges in DD-RSH-CAM. Of the levels that can be compared, (+1/0) differs most: r²SCAN and HSE06 put it 70% and 52% of the way up their gaps, and differ by 18% of the gap. Levels that aren't settled in DD-RSH-CAM are left out of this comparison, and the functionals may differ more on those. These results aren't independent: each hybrid starts from r²SCAN's structures and spins and tries no other charge, and r²SCAN takes HSE06's band edges.", "Across a series of dopants on Si's site in this crystal, r²SCAN, HSE06 and DD-RSH-CAM mostly agree on the trend of the levels that all three give as values. Among 16 dopants, 63 pairs of those levels have the same charges and lie at least 5% of the gap apart in some functional, and all three put 58 of these pairs in the same order. That leaves out any level that one of them doesn't settle, on which they may agree less. On whether a dopant can turn positive, negative, both or neither anywhere in the gap, they agree for 14 of the 20 whose stable charges all three give."]}, "run_times": {"this_property": ["Our DFT code, r²SCAN single point (2 atoms, 432 k-points): 3 s on 4 vCPUs (AMD EPYC).", "Our DFT code, HSE06 single point with band energies (2 atoms, 432 k-points, bands at 1 k-point): 4 s on 16 vCPUs (AMD EPYC).", "Our DFT code, r²SCAN single point with band energies (2 atoms, 10×10×10 k-mesh, bands at 4 k-points): 3 s on 4 vCPUs (AMD EPYC).", "Our DFT code, r²SCAN DFPT Γ-point phonons, permittivity and Born charges with their ground state (2 atoms, 432 k-points, further k-points of its own for the field's response): 5 s on 4 vCPUs (AMD EPYC).", "pydefect, finite-size charge corrections, 50 runs: 2 to 4 s each on 4 vCPUs, summing to 1.8 min.", "Its runs, timed or not, include those on the perfect crystal, and the semilocal search for the defect's structures."]}}